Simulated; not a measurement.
{"molecule": "ReOCl", "what": "How chlorooxorhenium ionises, takes up an electron and breaks into ions, in the gas", "formula": "ClORe", "about": "Each species is calculated as one molecule in vacuum, in its lowest form found. Molecules are chosen to fill series, and some have never been made.", "series": ["The ions of MOCl, in the gas", "The ions of Re(O)X, in the gas", "The ions of ReOₙCl, in the gas", "The ions of ReOClₙ, in the gas", "Ions by the loss of O from MOCl, in the gas", "Ions by the loss of O from Re(O)X, in the gas", "Ions by the loss of O from ReOₙCl, in the gas", "Ions by the loss of O from ReOClₙ, in the gas", "Ions by the loss of Cl from MOCl, in the gas", "Ions by the loss of X from Re(O)X, in the gas", "Ions by the loss of Cl from ReOₙCl, in the gas", "Ions by the loss of Cl from ReOClₙ, in the gas"], "method": {"program": "PySCF 2.15.1, with density fitting. Our own code converges most of its orbitals, by direct minimisation, moves the atoms, and does some of its sums in a faster order.", "structures": "Relaxed in ωB97X-D3(BJ) and def2-TZVP (def2-SVP on C and H past 12 atoms), with core potentials beyond Kr, and with diffuse s and p functions for an anion. Differences of its forces gave the harmonic vibrations. Hirshfeld's charges and spins rest on spherical, spin-restricted Hartree–Fock atoms in their ground configurations, with fractional fillings.", "search": "A neutral's shapes, conformers and spins were searched with the learned potential OrbMol-v2, and then with DFT. Each ion was relaxed in its likely spins, first in def2-SVP, from the neutral's structure, from forms that the potential proposed and, with up to 8 atoms, from stretched and bent ones. It's the lowest form that any start reached, even if its bonds changed. Other isomers weren't searched for, and may lie lower.", "energies": "Differences of single points on those structures, with all electrons and scalar relativity (X2C), in x2c-TZVPPall with diffuse s, p and d functions (on H, x2c-TZVPall with a diffuse s). Each electronic state is the lowest found in ωB97X-D3(BJ), and the other methods start from it. Open shells are unrestricted, and so is a singlet where that was found to lower it. The main method is ωB97M-V, whose VV10 term is added after convergence, and B2GP-PLYP is a double hybrid. Each species has the spin that is lowest in ωB97M-V, unless all three other functionals put another lower. PBE0, and r²SCAN more so, tend to spread a hole or an extra electron too widely, which makes such ions too stable. An anion counts only if it holds its electron, in ωB97M-V and at its own structure, since the energy of one that doesn't depends on the basis.", "CCSD(T)": "On BHandHLYP's determinant of the same state, in x2c-QZVPPall with diffuse s to f functions (on H, x2c-TZVPPall with diffuse s and p). The empty orbitals are cut to the natural ones with fillings over about 10⁻⁴, and MP2 adds the rest. The valence is correlated, with the outer core of groups 1 to 12 and the filled d shell of groups 13 and 14. It isn't extrapolated to a complete basis.", "shared_terms": "Every method's value includes the same spin–orbit shift, from two-component X2C with Boettger's screening, in a split-valence basis, with 30% exact and 70% non-collinear Slater exchange, whose spin part is scaled where a transition metal's spin would otherwise change. In tests that scaling itself lowered a state by up to 0.14 eV (2% of an ionisation energy), and which states had it isn't recorded. The shift can also miss much of a degenerate level's lowering, which matters most in small radicals of heavy metals. Adiabatic values and thresholds are for 0 K, with the same unscaled zero-point energies. Vertical ones have none. An affinity is positive where the anion lies below the neutral.", "neutrals_whose_search_was_refined_in_PBE0-D3(BJ)_in_dft": ["ReCl"]}, "checks_against_measurements": ["On 24 measured vertical ionisation energies of transition metals' compounds (d⁰ and d¹⁰ halides and oxides, metallocenes and two carbonyls), ωB97M-V is off by a mean of 0.22 eV (2.3%), which passes the limit of 5% that was set beforehand, as do its trends. It had no case like this one, so this counts as unchecked.", "On 23 measured adiabatic ionisation energies of transition metals' compounds (small oxides, carbonyls, Cp compounds and three monofluorides), ωB97M-V is off by a mean of 0.22 eV (2.9%), which passes the limit of 5% that was set beforehand, as do its trends. It had no case like this one, so this counts as unchecked.", "On 36 measured adiabatic electron affinities of transition metals' compounds (mostly oxides and carbonyls, with only two halides), ωB97M-V is off by a mean of 0.20 eV (9.8%), which passes the limit of 12% that was set beforehand, as do its trends. It had no case like this one, so this counts as unchecked.", "On 14 measured vertical detachment energies (two thirds of them of metal halides' closed-shell anions), ωB97M-V is off by a mean of 0.13 eV (2.7%), but that is too few to judge. It gave no value for 1 more. Its mean signed error is -2.0%, and its largest is 0.22 eV. Its differences between related molecules are 17% off, and 5 of the 5 that are clearly not zero have the right sign. The other methods' mean errors are PBE0-D3(BJ) 11.1% on 14, r²SCAN-D4 15.0% on 14, B2GP-PLYP-D3(BJ) 5.4% on 14, CCSD(T) 1.2% on 14.", "On 16 measured thresholds of dissociative ionisation (of halomethanes, three hydrides and three carbonyls), ωB97M-V is off by a mean of 0.25 eV (2.1%), which passes the limit of 3% that was set beforehand, as do its trends. It had no case like this one, so this counts as unchecked.", "Vertical affinities and the other thresholds have no check of their own."], "check_of_the_search": "120 of these molecules, of up to 25 atoms, were drawn at random and calculated again from other starts, with twice the search. Of 63 main-group ones, 59 kept their ionisation energies and adiabatic affinity within 0.05 eV (about 0.5% of an ionisation energy), and in 1 a value changed by over 0.2 eV or only one search found the ion. Of 57 with a transition metal, 54 kept their ionisation energies and adiabatic affinity within 0.05 eV (about 0.5% of an ionisation energy), and in none a value changed by over 0.2 eV or only one search found the ion.", "check_in_a_second_code": "Psi4 1.11 repeated ωB97M-V's single points for 56 small molecules drawn at random, from its own first guess and with no search for the electronic state. Of 99 adiabatic ionisation energies and affinities, 88 agree within 0.02 eV (about 0.2% of an ionisation energy, or 1% of an affinity), and 9 differ by over 0.1 eV. In 8 of those Psi4's total energies are the higher, as they would be if it stopped in a higher state. The median difference is 0.3 meV. ", "doubts": ["Some of these results are doubtful; see the notes after them."], "ionisation": {"vertical_ionisation_energy": {"eV": {"ωB97M-V": 9.14, "PBE0-D3(BJ)": 8.93, "r²SCAN-D4": 8.87, "B2GP-PLYP-D3(BJ)": 9.12, "CCSD(T)": 8.97}, "agreement": "They agree on its sign, and span 0.27 eV (3% of ωB97M-V's).", "of_which_eV": {"spin–orbit": 0.27}}, "adiabatic_ionisation_energy": {"eV": {"ωB97M-V": 9.1, "PBE0-D3(BJ)": 8.89, "r²SCAN-D4": 8.84, "B2GP-PLYP-D3(BJ)": 9.06, "CCSD(T)": 8.97}, "agreement": "They agree on its sign, and span 0.26 eV (3% of ωB97M-V's).", "of_which_eV": {"zero-point": 0.01, "spin–orbit": 0.26}}, "the_ion's_relaxation_from_the_neutral's_structure_in_ωB97M-V_eV": -0.04, "the_orbital_that_is_emptied_in_ωB97M-V": {"percent_on": {"Re 5d": 58, "Re 6s": 37}, "rms_radius_Å": 1.4, "without_that_electron_it_is_a": "quartet"}}, "attachment": {"vertical_electron_affinity": {"eV": {"ωB97M-V": 1.8, "PBE0-D3(BJ)": 1.73, "r²SCAN-D4": 1.69, "B2GP-PLYP-D3(BJ)": 1.75, "CCSD(T)": 1.82}, "agreement": "They agree on its sign, and span 0.13 eV (7% of ωB97M-V's).", "of_which_eV": {"spin–orbit": 0.02}}, "adiabatic_electron_affinity": {"eV": {"ωB97M-V": 2.13, "PBE0-D3(BJ)": 1.99, "r²SCAN-D4": 1.94, "B2GP-PLYP-D3(BJ)": 2.14, "CCSD(T)": 2.22}, "agreement": "They agree on its sign, and span 0.28 eV (13% of ωB97M-V's).", "of_which_eV": {"zero-point": 0.02, "spin–orbit": 0.07}}, "anion's_vertical_detachment_energy": {"eV": {"ωB97M-V": 2.32, "PBE0-D3(BJ)": 2.19, "r²SCAN-D4": 2.19, "B2GP-PLYP-D3(BJ)": 2.31, "CCSD(T)": 2.37}, "agreement": "They agree on its sign, and span 0.18 eV (8% of ωB97M-V's).", "of_which_eV": {"spin–orbit": -0.05}}, "the_ion's_relaxation_from_the_neutral's_structure_in_ωB97M-V_eV": -0.26, "the_extra_electron's_orbital_in_the_relaxed_anion_in_ωB97M-V": {"percent_on": {"Re 6s": 62, "Re 5d": 31, "O 2p": 6}, "rms_radius_Å": 1.8, "without_that_electron_it_is_a": "triplet"}}, "breaking": {"a_threshold_is": "The least energy that an electron has to bring, for two parts at rest in their lowest forms. An ion can appear later than that, since no barrier or rate of breaking is calculated, and attachment happens only at the molecule's resonances, which aren't calculated either. A negative threshold means that the step gives out energy. To break a bond into neutrals or an ion pair, an electron usually has to excite the molecule first, which can take several eV more than the energy given. Only the breaks that are listed were calculated, and another, such as one within a ligand or the loss of H2 or HX, may need less.", "breaks": [{"parts": [{"species": "ReCl", "name": "rhenium monochloride", "spins": {"ReCl": "quintet", "ReCl⁺": "sextet", "ReCl⁻": "sextet"}, "in_ωB97M-V_eV": {"adiabatic ionisation energy": 8.14, "adiabatic electron affinity": 1.55}}, {"species": "O", "name": "oxygen atom", "spins": {"O": "triplet", "O⁺": "quartet", "O⁻": "doublet"}, "in_ωB97M-V_eV": {"adiabatic ionisation energy": 13.79, "adiabatic electron affinity": 1.47}}], "thresholds": [{"bond dissociation energy at 0 K": "ReOCl → ReCl + O", "eV": {"ωB97M-V": 6.39, "PBE0-D3(BJ)": 6.57, "r²SCAN-D4": 7.13, "B2GP-PLYP-D3(BJ)": 6.83, "CCSD(T)": 6.62}, "agreement": "They agree on its sign, and span 0.74 eV (12% of ωB97M-V's).", "of_which_eV": {"zero-point": -0.08, "spin–orbit": 0.09}}, {"dissociative ionisation": "e⁻ + ReOCl → ReCl⁺ + O + 2 e⁻", "eV": {"ωB97M-V": 14.53, "PBE0-D3(BJ)": 14.32, "r²SCAN-D4": 14.79, "B2GP-PLYP-D3(BJ)": 14.79, "CCSD(T)": 14.54}, "agreement": "They agree on its sign, and span 0.47 eV (3% of ωB97M-V's).", "of_which_eV": {"zero-point": -0.07, "spin–orbit": 0.39}, "dissociation_energy_of_ReOCl⁺_into_these_in_ωB97M-V_eV": 5.43}, {"dissociative ionisation": "e⁻ + ReOCl → ReCl + O⁺ + 2 e⁻", "eV": {"ωB97M-V": 20.18, "PBE0-D3(BJ)": 20.4, "r²SCAN-D4": 20.81, "B2GP-PLYP-D3(BJ)": 20.48, "CCSD(T)": 20.12}, "agreement": "They agree on its sign, and span 0.69 eV (3% of ωB97M-V's).", "of_which_eV": {"zero-point": -0.08, "spin–orbit": 0.09}, "dissociation_energy_of_ReOCl⁺_into_these_in_ωB97M-V_eV": 11.08}, {"dissociative attachment": "e⁻ + ReOCl → ReCl⁻ + O", "eV": {"ωB97M-V": 4.84, "PBE0-D3(BJ)": 5.02, "r²SCAN-D4": 5.54, "B2GP-PLYP-D3(BJ)": 5.27, "CCSD(T)": 4.9}, "agreement": "They agree on its sign, and span 0.70 eV (14% of ωB97M-V's).", "of_which_eV": {"zero-point": -0.09, "spin–orbit": 0.39}, "dissociation_energy_of_ReOCl⁻_into_these_in_ωB97M-V_eV": 6.98}, {"dissociative attachment": "e⁻ + ReOCl → ReCl + O⁻", "eV": {"ωB97M-V": 4.93, "PBE0-D3(BJ)": 5.2, "r²SCAN-D4": 5.64, "B2GP-PLYP-D3(BJ)": 5.45, "CCSD(T)": 5.22}, "agreement": "They agree on its sign, and span 0.71 eV (14% of ωB97M-V's).", "of_which_eV": {"zero-point": -0.08, "spin–orbit": 0.09}, "dissociation_energy_of_ReOCl⁻_into_these_in_ωB97M-V_eV": 7.06}, {"ion pair": "e⁻ + ReOCl → ReCl⁺ + O⁻ + e⁻", "eV": {"ωB97M-V": 13.06, "PBE0-D3(BJ)": 12.96, "r²SCAN-D4": 13.3, "B2GP-PLYP-D3(BJ)": 13.41, "CCSD(T)": 13.15}, "agreement": "They agree on its sign, and span 0.45 eV (3% of ωB97M-V's).", "of_which_eV": {"zero-point": -0.07, "spin–orbit": 0.39}}]}, {"parts": [{"species": "ReO", "name": "rhenium monoxide", "spins": {"ReO": "quartet", "ReO⁺": "quintet", "ReO⁻": "quintet"}, "in_ωB97M-V_eV": {"adiabatic ionisation energy": 8.53, "adiabatic electron affinity": 1.71}}, {"species": "Cl", "name": "chlorine atom", "spins": {"Cl": "doublet", "Cl⁺": "triplet", "Cl⁻": "singlet"}, "in_ωB97M-V_eV": {"adiabatic ionisation energy": 12.99, "adiabatic electron affinity": 3.59}}], "thresholds": [{"bond dissociation energy at 0 K": "ReOCl → ReO + Cl", "eV": {"ωB97M-V": 4.62, "PBE0-D3(BJ)": 4.72, "r²SCAN-D4": 4.88, "B2GP-PLYP-D3(BJ)": 4.71, "CCSD(T)": 4.54}, "agreement": "They agree on its sign, and span 0.34 eV (7% of ωB97M-V's).", "of_which_eV": {"zero-point": -0.04}}, {"dissociative ionisation": "e⁻ + ReOCl → ReO⁺ + Cl + 2 e⁻", "eV": {"ωB97M-V": 13.35, "PBE0-D3(BJ)": 13.16, "r²SCAN-D4": 13.31, "B2GP-PLYP-D3(BJ)": 13.58, "CCSD(T)": 13.13}, "agreement": "They agree on its sign, and span 0.45 eV (3% of ωB97M-V's).", "of_which_eV": {"zero-point": -0.04, "spin–orbit": 0.21}, "dissociation_energy_of_ReOCl⁺_into_these_in_ωB97M-V_eV": 4.26}, {"dissociative ionisation": "e⁻ + ReOCl → ReO + Cl⁺ + 2 e⁻", "eV": {"ωB97M-V": 17.58, "PBE0-D3(BJ)": 17.66, "r²SCAN-D4": 17.88, "B2GP-PLYP-D3(BJ)": 17.57, "CCSD(T)": 17.41}, "agreement": "They agree on its sign, and span 0.47 eV (3% of ωB97M-V's).", "of_which_eV": {"zero-point": -0.04}, "dissociation_energy_of_ReOCl⁺_into_these_in_ωB97M-V_eV": 8.75}, {"dissociative attachment": "e⁻ + ReOCl → ReO⁻ + Cl", "eV": {"ωB97M-V": 3.12, "PBE0-D3(BJ)": 3.26, "r²SCAN-D4": 3.47, "B2GP-PLYP-D3(BJ)": 3.34, "CCSD(T)": 3.1}, "agreement": "They agree on its sign, and span 0.37 eV (12% of ωB97M-V's).", "of_which_eV": {"zero-point": -0.05, "spin–orbit": 0.21}, "dissociation_energy_of_ReOCl⁻_into_these_in_ωB97M-V_eV": 5.26}, {"dissociative attachment": "e⁻ + ReOCl → ReO + Cl⁻", "eV": {"ωB97M-V": 1.0, "PBE0-D3(BJ)": 1.16, "r²SCAN-D4": 1.27, "B2GP-PLYP-D3(BJ)": 1.16, "CCSD(T)": 0.97}, "agreement": "They agree on its sign, and span 0.30 eV (30% of ωB97M-V's).", "of_which_eV": {"zero-point": -0.04}, "dissociation_energy_of_ReOCl⁻_into_these_in_ωB97M-V_eV": 3.06}, {"ion pair": "e⁻ + ReOCl → ReO⁺ + Cl⁻ + e⁻", "eV": {"ωB97M-V": 9.77, "PBE0-D3(BJ)": 9.64, "r²SCAN-D4": 9.73, "B2GP-PLYP-D3(BJ)": 10.07, "CCSD(T)": 9.6}, "agreement": "They agree on its sign, and span 0.47 eV (5% of ωB97M-V's).", "of_which_eV": {"zero-point": -0.04, "spin–orbit": 0.25}}]}], "notes": ["In ωB97M-V the lowest dissociative ionisation here is e⁻ + ReOCl → ReO⁺ + Cl + 2 e⁻, at 13.35 eV. It's the lowest in the other methods too.", "In ωB97M-V the lowest dissociative attachment here is e⁻ + ReOCl → ReO + Cl⁻, at 1.00 eV. It's the lowest in the other methods too."]}, "structures": [{"species": "ReOCl", "spin": "triplet", "⟨S²⟩_in_ωB97M-V": 2.01, "spins_relaxed": ["singlet", "triplet", "quintet"], "electronic_energies_of_other_low_spins_over_this_one_eV": {"singlet": {"ωB97M-V": 0.35, "PBE0-D3(BJ)": 0.36, "r²SCAN-D4": 0.25, "B2GP-PLYP-D3(BJ)": 0.36, "note": "This is a mixture of spins (⟨S²⟩ is 1.02 in ωB97M-V), so the pure singlet's gap may differ much. It's probably about twice as large."}, "quintet": {"ωB97M-V": 0.43, "PBE0-D3(BJ)": 0.25, "r²SCAN-D4": 0.29, "B2GP-PLYP-D3(BJ)": 0.46}}, "starts_relaxed": {"by the learned potential": 30, "by DFT": 15}, "in_ωB97X-D3(BJ)": {"parts": [{"part": "Re", "count": 1, "Hirshfeld_charge_e": 0.37, "Hirshfeld_spin": 1.91}, {"part": "O", "count": 1, "distances_Å": {"Re–O": 1.657}, "Hirshfeld_charge_e": -0.25, "Hirshfeld_spin": 0.01}, {"part": "Cl", "count": 1, "distances_Å": {"Re–Cl": 2.219}, "Hirshfeld_charge_e": -0.13, "Hirshfeld_spin": 0.08}], "angles_degrees": {"Cl–Re–O": [134]}, "zero_point_energy_eV": 0.103, "harmonic_wavenumbers_cm⁻¹": "154 418 1094", "atoms_Å": "Re 0.000 0.000 0.000; O 1.535 -0.624 0.041; Cl -1.809 -0.443 -1.206"}}, {"species": "ReOCl⁺", "spin": "quartet", "⟨S²⟩_in_ωB97M-V": 3.77, "spins_relaxed": ["doublet", "quartet"], "electronic_energies_of_other_low_spins_over_this_one_eV": {"doublet": {"ωB97M-V": 0.31, "PBE0-D3(BJ)": 0.44, "r²SCAN-D4": 0.39, "B2GP-PLYP-D3(BJ)": 0.27, "note": "This is a mixture of spins (⟨S²⟩ is 1.28 in ωB97M-V), so the pure doublet's gap may differ much."}}, "starts_relaxed": {"by the learned potential": 40, "by DFT": 16}, "in_ωB97X-D3(BJ)": {"parts": [{"part": "Re", "count": 1, "Hirshfeld_charge_e": 1.0, "Hirshfeld_spin": 2.83}, {"part": "O", "count": 1, "distances_Å": {"Re–O": 1.646}, "Hirshfeld_charge_e": -0.1, "Hirshfeld_spin": 0.02}, {"part": "Cl", "count": 1, "distances_Å": {"Re–Cl": 2.167}, "Hirshfeld_charge_e": 0.1, "Hirshfeld_spin": 0.14}], "angles_degrees": {"Cl–Re–O": [131]}, "zero_point_energy_eV": 0.11, "harmonic_wavenumbers_cm⁻¹": "165 486 1124", "atoms_Å": "Re 0.000 0.000 0.000; O 1.518 -0.629 -0.092; Cl -1.764 -0.345 -1.210"}}, {"species": "ReOCl⁻", "spin": "doublet", "⟨S²⟩_in_ωB97M-V": 0.76, "spins_relaxed": ["doublet", "quartet", "sextet"], "electronic_energies_of_other_low_spins_over_this_one_eV": {"quartet": {"ωB97M-V": 0.25, "PBE0-D3(BJ)": 0.26, "r²SCAN-D4": 0.39, "B2GP-PLYP-D3(BJ)": 0.44}}, "starts_relaxed": {"by the learned potential": 60, "by DFT": 18}, "in_ωB97X-D3(BJ)": {"parts": [{"part": "Re", "count": 1, "Hirshfeld_charge_e": -0.24, "Hirshfeld_spin": 1.04}, {"part": "O", "count": 1, "distances_Å": {"Re–O": 1.694}, "Hirshfeld_charge_e": -0.4, "Hirshfeld_spin": -0.04}, {"part": "Cl", "count": 1, "distances_Å": {"Re–Cl": 2.338}, "Hirshfeld_charge_e": -0.36, "Hirshfeld_spin": 0.0}], "angles_degrees": {"Cl–Re–O": [179]}, "zero_point_energy_eV": 0.086, "harmonic_wavenumbers_cm⁻¹": "16 25 325 1026", "atoms_Å": "Re 0.000 0.000 0.000; O 1.579 -0.072 0.609; Cl -2.174 0.076 -0.858"}}], "notes_on_the_results": {"doubts": ["CCSD(T) is unsure, since its triples move it by 0.78 eV for e⁻ + ReOCl → ReCl⁺ + O + 2 e⁻ (and over 0.6 eV for 4 more thresholds).", "The spin–orbit shift, which is only rough for a transition metal's ions, is 0.39 eV for e⁻ + ReOCl → ReCl⁻ + O (and over 0.3 eV for 2 more thresholds).", "The methods disagree on the spin of ReCl: the septet is lower in PBE0-D3(BJ) and r²SCAN-D4, by up to 0.31 eV. The relaxed ReCl is taken as the quintet in every method.", "The methods disagree on the spin of ReCl: in CCSD(T) the septet, at the anion's structure, is 0.11 eV below the relaxed quintet that is given, in electronic energy.", "The methods disagree on the spin of ReO: the doublet is lower in r²SCAN-D4, by up to 0.04 eV. The relaxed ReO is taken as the quartet in every method.", "The methods disagree on the spin of ReO: the sextet is lower in PBE0-D3(BJ) and r²SCAN-D4, by up to 0.15 eV. The relaxed ReO is taken as the quartet in every method.", "The run of ReO with spin–orbit coupling didn't converge in its own spin, so its values lack that shift.", "The methods disagree on the spin of ReO⁺: the triplet is lower in B2GP-PLYP-D3(BJ), by up to 0.37 eV. The relaxed ReO⁺ is taken as the quintet in every method.", "The methods disagree on the spin of ReO⁺: the singlet is lower in B2GP-PLYP-D3(BJ), by up to 0.14 eV. The relaxed ReO⁺ is taken as the quintet in every method.", "In the reference determinant of B2GP-PLYP-D3(BJ), ReOCl⁻ at the neutral's structure is a mixture of spins (⟨S²⟩ is 0.97, against 0.75 for a pure doublet), which makes B2GP-PLYP-D3(BJ) less sure."]}, "run_times": ["search over shapes, conformers and spins, with the learned potential OrbMol-v2, 2 runs (2 to 3 atoms): 13 to 27 s each on 4 vCPUs (AMD EPYC).", "ωB97X-D3(BJ) relaxations of a neutral species, with its vibrations, and its single points in four functionals and with spin–orbit coupling, and its ions at that structure, its Hartree–Fock orbitals and its dipole in small fields, in PySCF, 5 runs (1 to 3 atoms): 20 to 846 s each on 4 vCPUs (AMD EPYC).", "CCSD(T) in a quadruple-zeta basis, in PySCF, 12 runs (2 to 3 atoms): 59 to 492 s each on 8 vCPUs (AMD EPYC, Intel Xeon).", "search over the ions' shapes, conformers and spins, with the learned potential OrbMol-v2 (3 atoms): 43 s on 4 vCPUs (AMD EPYC).", "ωB97X-D3(BJ) relaxations of a cation, with its vibrations, and its single points in four functionals and with spin–orbit coupling, in PySCF, 5 runs (1 to 3 atoms): 7 to 377 s each on 4 vCPUs (AMD EPYC).", "ωB97X-D3(BJ) relaxations of an anion, with its vibrations, and its single points in four functionals and with spin–orbit coupling, in PySCF, 5 runs (1 to 3 atoms): 10 to 819 s each on 4 vCPUs (AMD EPYC).", "CCSD(T) in a quadruple-zeta basis, in PySCF, 6 runs (1 atoms): 5 to 10 s each on 4 vCPUs (AMD EPYC)."]}